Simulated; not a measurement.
{"formula": "Fe4Ta2O9", "space_group": "Cc", "property": "refractive index and optical absorption", "method": {"name": "r²SCAN+U by independent particles, moved to HSE06's gap, without excitons, local fields, phonons or spin–orbit coupling", "program": "dft", "known_error": "We have no test on magnets, and in our tests on 54 other crystals with direct gaps over 1.2 eV, it missed the refractive index measured below the gap by 3% on average."}, "notes": ["In a magnet one shift for all transitions is crude, and those within an ion's own shell, which colour many such crystals, are missing.", "The onsets share the error of HSE06's gap. In our tests on 44 magnetic insulators of 3d metals, HSE06 missed the measured gap, mostly an edge of absorption, by 0.7 eV on average, and was usually too wide.", "The remaining notes are on the crystal's structure and ground state.", "In our tests on oxides, the gap in r²SCAN with a U missed measured ones by 0.5 eV on average, and was about as often too wide as too narrow.", "r²SCAN+U can choose the wrong magnetic order, or give one to a crystal that really has none.", "With a U, an order of the d orbitals can distort a crystal far more than it really does."], "caution": "The crystal's structure or ground state is in some doubt; see the notes after the results.", "structure": {"cell": {"a": 9.067, "b": 5.239, "c": 14.268, "beta": 90.21}, "sites": [["Fe", "4a", 0, 0.0046, 0], ["Fe", "4a", 0.0036, 0.0115, 0.294], ["Fe", "4a", 0.3333, 0.0056, 0.116], ["Fe", "4a", 0.3354, 0.0157, 0.3223], ["Ta", "4a", 0.1636, 0.4914, 0.9515], ["Ta", "4a", 0.1693, 0.482, 0.6651], ["O", "4a", 0.0029, 0.3289, 0.7235], ["O", "4a", 0.0066, 0.3293, 0.3891], ["O", "4a", 0.02, 0.3683, 0.0603], ["O", "4a", 0.1559, 0.1676, 0.8943], ["O", "4a", 0.1615, 0.2082, 0.5555], ["O", "4a", 0.1873, 0.1879, 0.2224], ["O", "4a", 0.3029, 0.3684, 0.059], ["O", "4a", 0.3255, 0.3039, 0.7228], ["O", "4a", 0.3368, 0.3679, 0.3972]], "relaxed_in": "r²SCAN+U (U = 2.5 eV on Fe)", "starting_structure": "a calculated one from the Materials Project"}, "values": {"refractive_index_at_long_wavelengths": 2.14, "electronic_permittivity": 4.59, "refractive_index_at_589_nm": 2.21, "refractive_index_at_589_nm_by_polarisation": {"along c": 2.16, "along a": 2.24, "along b": 2.25}, "birefringence_at_long_wavelengths": 0.075, "birefringence_at_589_nm": 0.086, "abbe_number": 20, "onset_of_direct_absorption_at_1_per_μm_eV": 3.17, "onset_above_band_gap_eV": 0.12, "onset_of_direct_absorption_at_10_per_μm_eV": 4.55, "direct_absorption_at_589_nm_per_μm": 0, "efficiency_of_an_ideal_solar_cell_0.5_μm_thick_by_direct_absorption_percent": 2.9}, "ground_state": {"method": "r²SCAN+U", "program": "dft", "energy_above_hull_meV_per_atom": 3, "magnetic_order": "ferrimagnetic"}, "notes_on_the_results": {"notes": ["Every transition is moved up by 0.57 eV, which makes the least direct gap 3.05 eV, as in HSE06. That is also its band gap.", "The transition across r²SCAN+U's least direct gap, at Γ, is weak: its Kane energy 2|p|²/m is 0.06 eV, as a mean over polarisations. The first transition at that point whose mean Kane energy is 1 eV or more lies 1.40 eV higher.", "The polarisations' onsets lie close together: their spread, from where one reaches 1 per μm to where all do, is 0.03 eV.", "Up to 10 eV, the mean ε₂, smoothed by 0.1 eV, has peaks of 0.90 at 3.9 eV and 4.7 at 7.3 eV.", "Sunlight (AM1.5G) offers 1.6 mA/cm² above the band gap of 3.05 eV, of which a film 500 nm thick on a mirror, with no reflection at its front, absorbs 1.2. With only the radiative loss of a perfect absorber with that gap, a film's efficiency would be 2.9%.", "The remaining notes are on the crystal's structure and ground state.", "The crystal's relaxation began in space group P-3c1 with 30 atoms in the primitive cell, and didn't keep that symmetry.", "The lowest calculated mixture of competing phases rests on the fitted energy of Fe, with which that metal's compounds are usually off by 0.1 eV for each of its atoms, and seldom by over 0.3. Alloys and other metal-rich compounds of Fe are left out in r²SCAN+U, and one of them might lower the mixture.", "Its opposed Fe moments are equal, as in an antiferromagnet, and it counts as ferrimagnetic only because no symmetry relates their sites."]}, "run_times": {"this_property": ["HSE06 single point with band energies (30 atoms, 30 k-points, bands at 6 k-points, spin-polarised): 5.0 min on 16 vCPUs (AMD EPYC).", "r²SCAN+U single point with independent-particle optics (30 atoms, 120 k-points, 60-point k-mesh for the optics, 283 bands, k·p interpolation between the k-points, spin-polarised): 2.5 min on 16 vCPUs (AMD EPYC).", "r²SCAN+U single point with independent-particle optics (30 atoms, 120 k-points, 1 k-point for the optics, 101 empty bands, spin-polarised): 5.5 min on 16 vCPUs (Intel Xeon).", "Together these used 3.5 vCPU-hours."]}}